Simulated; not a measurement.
{"step": "Ta((CH3)3CN)(NH3)* → Ta((CH3)3CN)* + NH3*", "face": "ε-TaN(10-11)", "about": "Part of a network of reactions for the thermal atomic layer deposition of TaN on itself. The slab was cut from the crystal at rev-vdW-DF2's lattice (a = 5.210, c = 2.913 Å), and is 9.2 Å thick, with its lowest 58% of atoms held and N outermost. In rev-vdW-DF2 it had the lowest surface energy of 12 endings with the film's own formula, of 4 low-index faces that aren't polar, each in its smallest cell. In rev-vdW-DF2's tests of this slab with Cl, CO and an adatom, a finer k-mesh than the energies' moved an energy of adsorption by up to 0.02 eV (0.7%), a wider cell (where the site was the same) by 0.006 eV (0.3%), and more held layers by 0.03 eV (1.1%), where the percentages are of those energies' mean size. Vibrations are taken on a rigid slab, so by the reduced mass the stretch of a bond to one of its N, other than H's, can be a quarter or more too low. The film is taken to be this form of the crystal, though it may grow in another, or be amorphous.", "method": "Plane-wave PAW DFT in our DFT code. rev-vdW-DF2 made the structures and vibrations, from starts that learned potentials proposed, and r²SCAN+rVV10, optB88-vdW and RPBE are single points on those structures. optB88-vdW is close kin to rev-vdW-DF2, so their agreement shows little, and RPBE has no dispersion, so it binds large fragments too weakly. A star marks what is adsorbed. Each fragment is alone in its cell on a clean face, where a film that grows is crowded and rough. Energies are electronic, with no zero-point energy unless they say so. The slab is Ta48N48, with its lowest 56 atoms held, in a cell of 1.12 nm² by 27.5 Å, with a dipole correction. Its k-mesh is 2×2 shifted for structures and 3×3 shifted for energies, which are extrapolated from a Gaussian smearing of 0.2 eV. Each energy had a search for lower electronic states. rev-vdW-DF2's also tested for a magnet, and the other methods have spin only where it found one. Wavenumbers are with the slab held still, so by the reduced mass the stretch of a bond to one of its atoms is too low, by up to about half where that atom is much the lighter. Reactants and products are each at their lowest found, and apart, from runs that aren't among those timed here. Atoms count as bonded within 1.22 times the sum of their covalent radii plus 0.1 Å, and hollows of different stacking aren't told apart.", "search": "The learned potential PET-MAD began 18 scans and 40 guesses with the bonds half made, and refined the lowest, which it also tried at 24 other places. Another learned potential climbed from 32 copies of the lowest tops. DFT tried 2 of the lowest paths, and a lower one may exist. Moves between sites and conformers are taken to be faster than the step. One calculator jumped between all these structures, which is the likely cause of any warning on its trajectory's energy.", "known_errors": ["Against 15 barriers of small molecules on Ru, Rh, Ir and NiAl, derived from measurements (three are those of functionals that match molecular beams, one of them RPBE), the mean absolute error was 0.41 eV (46% of the mean size) in rev-vdW-DF2, 0.50 (55%) in r²SCAN+rVV10, 0.35 (39%) in optB88-vdW and 0.16 (18%) in RPBE. On average rev-vdW-DF2 put the 7 from the gas 0.56 eV (77%) too low, the 5 splittings on the surface 0.29 eV (31%) too low and the 3 recombinations 0.28 eV (22%) too high. In rev-vdW-DF2, 29 differences between them of over 0.2 eV (0.87 on average) were 58% off, and 86% had the right sign. So rev-vdW-DF2 missed our pass mark (0.2 eV and 25%, with differences under 50% off and 85% right in sign). RPBE met it. Trends between faces are barely tested. No measured case had a halogen, a precursor or a large ligand, or was on Mo or a silicide.", "In all 26 whole reactions that were checked against tabulated enthalpies (of metal halides, carbonyls and RuO₄), all four methods put the way from the gaseous precursor to the film too far uphill, by a mean 1.6 to 1.9 eV a molecule (47% to 57% of the mean size). Their spread doesn't show this error, and how it's shared among the steps is unknown.", "A random 162 steps were searched again on PET-MAD alone, about three times as hard and from another seed. In rev-vdW-DF2 its top was over 0.1 eV lower (about 14% of a typical barrier) in 24, and that much higher in 11. Only 10 of the lower ones were converged saddles that lead to the products, and those were at most 0.5 eV lower.", "As a test of the program alone, VASP made r²SCAN+rVV10 single points on the same structures for 1099 steps of smaller fragments without spin. Its barriers differed from our DFT code's by a mean 0.004 eV (0.6% of their mean size), and by at most 0.03."], "outcome": "The top is a saddle that was converged on DFT's forces, with a negative curvature along its mode. DFT relaxations from its two sides gave the structures before and after it. Those could stop at 0.05 eV/Å, so either may be a shelf and no true minimum.", "top_above_the_reactants_eV": {"rev-vdW-DF2": 0.69, "r²SCAN+rVV10": 0.84, "optB88-vdW": 0.6, "RPBE": 0.45, "range": "0.39 eV, 60% of their mean size (0.24 eV without RPBE)"}, "reaction_energy_eV": {"rev-vdW-DF2": -0.26, "r²SCAN+rVV10": -0.29, "optB88-vdW": -0.34, "RPBE": -0.24, "range": "0.10 eV, 35% of their mean size (0.08 eV without RPBE)", "signs": "agree"}, "rates": {"about": "By transition-state theory, at kT/h over the highest in free energy of the top and the two sides, with no tunnelling, diffusion or count of equivalent paths. Where two fragments meet, a constant is per site, and is to be multiplied by both coverages. The adsorbate's atoms vibrate harmonically on a rigid slab, with imaginary modes and those under 50 cm⁻¹ raised to that, which understates the entropy of what is loosely bound.", "°C": [200, 300, 400], "forward": {"rev-vdW-DF2_zero_point_change_to_the_top_eV": -0.03, "rev-vdW-DF2_prefactor_over_the_top_at_300_°C_per_s": "8.8e+12", "log10_rate_constant_per_s": {"rev-vdW-DF2": [5.9, 7.2, 8.1], "r²SCAN+rVV10": [4.3, 5.8, 6.9], "optB88-vdW": [6.8, 7.9, 8.7], "RPBE": [8.5, 9.3, 9.8], "range": [4.2, 3.5, 2.9], "range_without_RPBE": [2.5, 2.1, 1.8]}}, "backward": {"rev-vdW-DF2_zero_point_change_to_the_top_eV": -0.06, "rev-vdW-DF2_prefactor_over_the_top_at_300_°C_per_s": "2.0e+13", "log10_rate_constant_per_s": {"rev-vdW-DF2": [3.8, 5.5, 6.7], "r²SCAN+rVV10": [1.9, 3.9, 5.4], "optB88-vdW": [3.9, 5.6, 6.8], "RPBE": [6.6, 7.8, 8.7], "range": [4.7, 3.9, 3.3], "range_without_RPBE": [2.0, 1.7, 1.4]}}}, "in_rev-vdW-DF2": {"apart": {"Ta((CH3)3CN)(NH3)*": "Ta to 2 N and 4 Ta; H to 1 Ta; N to 1 Ta", "Ta((CH3)3CN)*": "Ta to 1 N and 4 Ta; N to 2 Ta", "NH3*": "N to 1 Ta"}, "along_the_path": {"before": {"eV_against_the_top_on_the_structures_mesh": -0.03, "parting_Ta1–N16_Å": 2.45, "bonded": "Ta to 1 N and 4 Ta; N to 1 Ta (×2); H to 1 Ta"}, "top": {"eV_against_the_top_on_the_structures_mesh": 0.0, "parting_Ta1–N16_Å": 2.7, "bonded": "Ta to 1 N and 4 Ta; N to 1 Ta (×2)"}, "after": {"eV_against_the_top_on_the_structures_mesh": -0.1, "parting_Ta1–N16_Å": 3.49, "bonded": "Ta to 1 N and 4 Ta; N to 1 Ta (×2)"}}, "at_the_top": {"bonds_to_the_slab_Å": {"Ta1–N(s)": [2.37], "Ta1–Ta(s)": [2.71, 2.84, 2.96, 3.02], "N15–Ta(s)": [2.04], "N16–Ta(s)": [2.4]}, "own_bonds_Å": {"C2–C6": 1.54, "C6–C7": 1.54, "C6–C11": 1.53, "Ta1–N15": 1.96, "C6–N15": 1.47, "Ta1–N16": 2.7}, "bader_charge_e": -0.25, "bader_charges_e": {"Ta1": 0.77, "C2": -0.01, "C6": 0.37, "C7": 0.02, "C11": 0.02, "N15": -1.31, "N16": -1.16}, "work_function_eV": {"clean": 4.28, "with_it": 3.23}, "d_band_centre_of_the_bonded_atoms_when_clean_eV": 0.9, "largest_move_of_a_slab_atom_Å": 0.24, "wavenumbers_cm-1": "136i 29 46 62 88 105 121 137 148 179 209 233 260 263 282 287 351 378 386 473 491 577 627 770 888 894 925 973 1007 1009 1161 1172 1194 1197 1328 1339 1366 1413 1419 1426 1436 1441 1453 1505 1531 2885 2918 2931 2946 2982 2987 2992 2999 3008 3021 3306 3393", "structure_Å": "Ta1 0.00 0.00 1.12; C2 -0.17 1.33 3.94; H3 0.74 0.72 3.83; H4 -1.06 0.69 3.82; H5 -0.18 1.72 4.98; C6 -0.18 2.48 2.91; C7 -1.48 3.29 3.07; H8 -1.57 3.70 4.09; H9 -1.49 4.13 2.35; H10 -2.36 2.66 2.86; C11 1.04 3.38 3.14; H12 1.07 4.19 2.40; H13 1.97 2.81 3.04; H14 1.00 3.81 4.16; N15 -0.17 1.91 1.56; N16 -0.76 -2.51 1.76; H17 -0.22 -2.32 2.62; H18 -1.76 -2.32 1.92; H19 -0.67 -3.54 1.60; Ta(s) 1.25 0.05 -1.28; Ta(s) -2.13 0.01 -0.76; Ta(s) -0.08 -2.52 -0.54; Ta(s) -0.04 2.55 -0.37; N(s) 1.57 -1.49 0.17"}}, "run_times": ["a search for a fragment's poses with the learned potential PET-MAD (115 atoms): 882 s on 16 vCPUs (AMD EPYC).", "a search for a step's saddles with the learned potential PET-MAD (115 atoms): 2,085 s on 16 vCPUs (Intel Xeon).", "rev-vdW-DF2 search for a saddle and its ends in our DFT code, with the learned potential PET-MAD choosing the steps (115 atoms): 2,423 s on 16 vCPUs (Intel Xeon).", "rev-vdW-DF2 relaxation of a slab in our DFT code (96 atoms): 72 s on 16 vCPUs (AMD EPYC).", "rev-vdW-DF2 single point on a slab in our DFT code, with a search for lower electronic states, 3 runs (96 to 115 atoms): 88 to 1,144 s each on 16 vCPUs (AMD EPYC, Intel Xeon).", "r²SCAN+rVV10 single point on a slab in our DFT code, with a search for lower electronic states, 2 runs (96 to 115 atoms): 280 to 621 s each on 16 vCPUs (AMD EPYC, Intel Xeon).", "optB88-vdW single point on a slab in our DFT code, with a search for lower electronic states, 2 runs (96 to 115 atoms): 127 to 148 s each on 16 vCPUs (AMD EPYC, Intel Xeon).", "RPBE single point on a slab in our DFT code, with a search for lower electronic states, 2 runs (96 to 115 atoms): 103 to 108 s each on 16 vCPUs (AMD EPYC, Intel Xeon).", "searches for saddles and their ends with a learned potential, and not DFT (115 atoms): 45 s on one shared H100.", "rev-vdW-DF2 force constants of an adsorbate by finite differences in our DFT code, 4 runs (115 atoms): 972 to 2,014 s each on 16 vCPUs (AMD EPYC, Intel Xeon)."]}